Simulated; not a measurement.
{"formula": "LiBr", "space_group": "Fm-3m", "property": "the elastic constants, and the bulk, shear and Young's moduli", "method": {"name": "small strains, starting from the crystal as relaxed in MS2", "program": "VASP 6.6.1", "run_in": "MS2", "as_run": ["VASP left the PAW compensation charge out of the functional (LNOAUGXC), except in each run's rough start in PBEsol.", "VASP strained the relaxed crystal, in MS2."], "in_general": "The cell is strained slightly along each independent direction, its atoms are relaxed, and the elastic constants are read from the stresses, in the ground state's own method and magnetic order. The moduli are Hill's means for a dense polycrystal at 0 K. They say how a perfect crystal gives at first, and nothing of when it yields or breaks. Our DFT code, VASP or ABINIT gives the forces and stresses, and our own scripts fit the constants to them. Outside our DFT code they also relax the atoms, and they correct VASP's stress for its cutoff."}, "notes": ["VASP strained the relaxed crystal, in MS2."], "structure": {"cell": {"a": 5.432}, "sites": [["Li", "4a", 0, 0, 0], ["Br", "4b", 0.5, 0.5, 0.5]], "relaxed_in": "MS2", "starting_structure": "a measured one from the Crystallography Open Database"}, "values": {"bulk_modulus_in_GPa": 29, "shear_modulus_in_GPa": 19, "Young's_modulus_in_GPa": 47}, "notes_on_the_results": {"notes": ["Elastic constants in GPa (atoms relaxed under strains of about 1%): C₁₁ = 49.6, C₁₂ = 19.1, C₄₄ = 22.1.", "A polycrystal, by Hill's mean: bulk modulus 29.3 GPa, shear modulus 19.0 GPa, Young's modulus 46.9 GPa, Poisson's ratio 0.23.", "VASP left the PAW compensation charge out of the functional (LNOAUGXC), except in each run's rough start in PBEsol. The crystal was first relaxed again with that setting, which made its volume 0.3% larger. This calculation doesn't test the error that LNOAUGXC itself brings.", "Each strained cell's stress is from a further run on its relaxed atoms, which was restarted until that stress changed by under 0.004 GPa."]}, "run_times": {"this_calculation": ["VASP, MS2 single point for the elastic constants, 4 runs (2 atoms): from 31 s (5×5×5 k-mesh, light settings) to 4.2 min (432 k-points, restarted until its stress was steady) on 4 vCPUs, summing to 9.9 min.", "The learned potential PET-OMat, finite-difference Hessian to precondition DFT's relaxation for the elastic constants, 3 runs (2 atoms): 1 to 8 s each on 4 vCPUs, summing to 11 s.", "VASP, MS2 relaxation for the elastic constants (2 atoms, 5×5×5 k-mesh, 3 steps): 2.1 min on 4 vCPUs (AMD EPYC).", "VASP, MS2 relaxation in a fixed cell for the elastic constants, 2 runs (2 atoms, 432 k-points, 1 step): 2.0 to 2.1 min each on 4 vCPUs (AMD EPYC).", "Together these used 65 vCPU-minutes."]}}